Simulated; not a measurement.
{"property": "hyperfine couplings of a paramagnetic defect, as ESR and ENDOR would see them", "host": "polar orthorhombic HfO₂", "formula": "HfO2", "defect": "C on a site of O", "symbol": "C_O", "charge": -1, "spin_S": "1/2", "lies_on": "site 2 of O's 2 kinds (4 Hf at a mean 2.18 Å in the crystal)", "method": "Every coupling is calculated by DFT, and not measured, in the plane-wave PAW program VASP 6.6.1 (a patched build), with the tensors as in Szász, Hornos, Marsman and Gali (Phys. Rev. B 88, 075202). Each is under its method's name: the screened hybrid HSE06; DD-PBE0, an unscreened hybrid with a share of 1/ε∞ = 0.212 of exact exchange (with ε∞ from r²SCAN in our DFT code); the meta-GGA r²SCAN; or the GGA PBEsol. With less exact exchange a trapped carrier tends to spread further. The cell has 144 sites, on r²SCAN's lattice from our DFT code, with the Γ point alone, a cutoff of 400 eV and the PAW files C, Hf_sv and O. The starting structure and the spin came from an earlier search over sites, shapes and spins, in r²SCAN and HSE06 in our DFT code. HSE06 relaxed it at that spin, aiming at forces under 0.05 eV/Å. Each method was then made self-consistent at that one structure and spin, from HSE06's orbitals. The contact term includes VASP's perturbative term for the core's polarisation at C and O, which VASP finds with a GGA's potential in every method. It leaves out the frozen core's polarisation at Hf. No quadrupole coupling is given for Hf, as the field gradient there depends too much on the PAW file or on spin–orbit coupling. The calculation is scalar-relativistic, with no spin–orbit coupling, and so has no g shift and no orbital term. It has no vibrations either. Nuclear spins, moments and abundances are from EasySpin's table, after Stone (IAEA INDC(NDS)-0658 and 0650).", "lab_check": "For nuclei other than transition-metal guests' own, the method passed its check against 73 measured couplings of 45 centres: HSE06's median error in a coupling's size was 7%, with 65 within 30%. DD-PBE0's was 7%, r²SCAN's 10% and PBEsol's 19%. HSE06's median error in 16 measured quadrupole couplings' sizes was 8%, and 58 of 71 centres had the point group of their source's model. Signs weren't checked, and many of the measured values were read from abstracts or from others' tables. Another 8 measured centres have no finished calculation.", "known_error": "In tests in HSE06 on a few centres, the largest coupling of the atom with the most spin changed by up to 7% in a cell twice as large (5 centres, in SiC, AlN, Si₃N₄ and HfO₂), by up to 3% with a higher cutoff and finer grids (9 centres), and by under 1% when relaxed further (10). In the first two of those tests, weaker couplings changed by up to 11% and 6%. All of those were at the Γ point. For five more centres in smaller cells of InGaZnO₄, In₂O₃ and ZnO, three of them at a mean-value point, the higher cutoff and finer grids changed none by over 4%. In narrower gaps the spin reaches further, and the errors are larger: for Se⁺ in Si, in PBEsol, 512 sites on a mesh changed the nearest Si's coupling by about 20%, and a weaker one by over a factor of two. Each PAW file was tested on a few small radicals or free ions, against all-electron X2C in PySCF in the same functional, with the coupling's operator by our own code. Each isotope below has VASP's error in a for the worst test with s-like spin, and for the worst with pure p or d spin, whose a comes from polarisation alone, where there was such a test. Those errors are percentages of the all-electron HSE06 value, and a positive one lies on the side away from zero. With p or d spin, much of r²SCAN's and PBEsol's difference from HSE06 in a is this error in the core's treatment, so b and the atoms' spins compare the functionals more fairly. The field gradients weren't tested in that way. Quadrupole couplings of B, Zn, Ga, Ge and In may be somewhat off. Searching 61 defects again, with three times the random moves, found a lower state at 7 of their 183 stable charges (4%).", "definitions": "Couplings are for H = S·A·I, with the state's whole spin S, and include the sign of the isotope's magnetic moment. The isotropic part a is the contact term. The axial part b is half of the dipolar principal value of largest size, so an axial tensor has a + 2b along its axis and a − b across it. At g = 2, 28.0 MHz splits a line by 1 mT. Vzz is the electric field gradient's principal value of largest size, and η is |Vxx − Vyy|/|Vzz|. In the methods other than HSE06, b and Vzz are from the principal values whose axes lie nearest to HSE06's. An atom's spin is the net spin, in electrons, of all the space that is nearer to it than to any other atom, so a vacancy's is shared among its neighbours. The parts by angular momentum are those within its PAW sphere, which misses much of a diffuse orbital and can take in some of a neighbour's. Places are in Å from the defect's middle. They and the axes are in the Cartesian frame of the primitive cell below. A small v is a vacancy.", "notes": ["In the search for starts this host's cell held electrons even around isovalent Zr, so a weakly held electron may be partly the host's own."], "structure_in_HSE06": {"in_words": "One C lies on a 4-fold site of O, with 4 Hf at 2.13 to 2.21 Å and 4 O at 2.52 to 2.74 Å.", "atoms_as_element_x_y_z_spin": ["C 0.00 0.00 0.00 0.67", "Hf 1.46 -0.90 -1.27 0.00", "Hf 1.09 1.45 1.23 0.06", "Hf -1.59 -0.89 1.23 0.02", "Hf -1.18 1.44 -1.19 0.04", "O -0.14 0.07 2.52 0.06", "O -0.14 0.09 -2.53 0.07", "O -0.65 2.53 0.54 0.00", "O -2.69 0.51 -0.01 0.00", "O 2.73 0.45 0.00 0.00", "O 2.00 -1.94 0.55 0.01", "O -0.72 -2.69 0.63 0.00"]}, "spin_on_all_atoms_by_element": {"HSE06": {"C": 0.67, "Hf": 0.13, "O": 0.2}, "DD-PBE0": {"C": 0.67, "Hf": 0.13, "O": 0.2}, "r²SCAN": {"C": 0.66, "Hf": 0.13, "O": 0.21}, "PBEsol": {"C": 0.61, "Hf": 0.14, "O": 0.25}}, "isotopes": {"¹³C": {"I": "1/2", "γ/2π_MHz/T": 10.708, "natural_abundance_percent": 1.07, "tests_on_radicals": {"with s-like spin": {"all_electron_a_in_HSE06_MHz": 288, "VASP's_error_percent": {"HSE06": 1, "r²SCAN": 9, "PBEsol": 5}}, "with pure p spin": {"all_electron_a_in_HSE06_MHz": 83.2, "VASP's_error_percent": {"HSE06": 5, "r²SCAN": 40, "PBEsol": 19}}, "VASP's_error_in_b_in_HSE06_percent": 3}}, "¹⁷⁷Hf": {"I": "7/2", "γ/2π_MHz/T": 1.728, "Q_barn": 3.37, "natural_abundance_percent": 18.6, "tests_on_radicals": {"with pure d spin": "none", "with s-like spin": {"all_electron_a_in_HSE06_MHz": 511, "VASP's_error_percent": {"HSE06": 10, "r²SCAN": 10, "PBEsol": 12}}, "VASP's_error_in_b_in_HSE06_percent": -7}}, "¹⁷O": {"I": "5/2", "γ/2π_MHz/T": -5.774, "Q_barn": -0.0256, "natural_abundance_percent": 0.038, "tests_on_radicals": {"with s-like spin": {"all_electron_a_in_HSE06_MHz": -275, "VASP's_error_percent": {"HSE06": 3, "r²SCAN": 15, "PBEsol": 6}}, "with pure p spin": {"all_electron_a_in_HSE06_MHz": -58.8, "VASP's_error_percent": {"HSE06": 5, "r²SCAN": 69, "PBEsol": 19}}, "VASP's_error_in_b_in_HSE06_percent": 2}}}, "about_the_shells": "No symmetry was imposed on the runs. The approximate point group has those of the crystal's operations that keep the nearby atoms within 0.07 Å (0.2 Å in a flexible network, if its bonds match), and the main spins and their couplings within 15%, in HSE06 or on a mesh if one was run. Spins and tensors are averaged over it, since the supercell and its k-point often have less symmetry than the defect. Where they split like nuclei by more than that, the group found is too low. A shell is the nuclei of one element that lie about as far from the defect's middle and whose principal values match within about 5% of the largest, by symmetry or by chance. Its values are their mean, and its place, neighbours and axis are those of one of them. Only the defect's own atoms, those with the most spin and the most strongly coupled are given, and none that lies nearly as close to the defect's image in the next cell. The values are for one frozen structure, whose spin can be gathered on fewer atoms than ESR finds. A real centre that hops or tunnels between like distortions shows their average, and one on another of the host's sites may differ.", "approximate_point_group": "C1", "shells": [{"nucleus": "¹³C", "count": 1, "role": "the defect's own and the one with the most spin in HSE06", "place_Å": "0.00 0.00 0.00", "neighbours": "4 Hf at 2.13 to 2.21 Å", "spin_on_each_atom": {"HSE06": 0.673, "DD-PBE0": 0.668, "r²SCAN": 0.662, "PBEsol": 0.614}, "spin_in_its_sphere_in_HSE06": {"s": 0.016, "p": 0.342}, "isotropic_a_MHz": {"HSE06": 30.4, "DD-PBE0": 28.9, "r²SCAN": 79.1, "PBEsol": 32.5}, "core's_part_of_a_in_HSE06_MHz": -68.6, "axial_b_MHz": {"HSE06": 59.1, "DD-PBE0": 58.8, "r²SCAN": 60.4, "PBEsol": 53.3}, "principal_values_in_HSE06_MHz": [149, -29.2, -28.1], "axis_of_b_in_HSE06": "0.27 -0.08 0.96"}, {"nucleus": "¹⁷⁷Hf", "count": 1, "place_Å": "-1.18 1.44 -1.19", "from_the_nearest_atom_with_the_most_spin_Å": 2.21, "neighbours": "6 O at 2.09 to 2.31 Å and 1 C at 2.21 Å", "spin_on_each_atom": {"HSE06": 0.041, "DD-PBE0": 0.041, "r²SCAN": 0.04, "PBEsol": 0.035}, "spin_in_its_sphere_in_HSE06": {"s": 0.002, "p": 0.006, "d": 0.029}, "isotropic_a_MHz": {"HSE06": 83.0, "DD-PBE0": 81.1, "r²SCAN": 79.1, "PBEsol": 63.6}, "axial_b_MHz": {"HSE06": 11.6, "DD-PBE0": 11.5, "r²SCAN": 11.5, "PBEsol": 10.8}, "principal_values_in_HSE06_MHz": [106, 72.0, 70.8], "axis_of_b_in_HSE06": "-0.51 0.69 -0.52"}, {"nucleus": "¹⁷⁷Hf", "count": 1, "place_Å": "1.09 1.45 1.23", "from_the_nearest_atom_with_the_most_spin_Å": 2.19, "neighbours": "6 O at 2.04 to 2.28 Å and 1 C at 2.19 Å", "spin_on_each_atom": {"HSE06": 0.058, "DD-PBE0": 0.058, "r²SCAN": 0.058, "PBEsol": 0.06}, "spin_in_its_sphere_in_HSE06": {"s": 0.002, "p": 0.004, "d": 0.053}, "isotropic_a_MHz": {"HSE06": 61.3, "DD-PBE0": 60.3, "r²SCAN": 55.7, "PBEsol": 49.1}, "axial_b_MHz": {"HSE06": 7.43, "DD-PBE0": 7.44, "r²SCAN": 7.18, "PBEsol": 6.97}, "principal_values_in_HSE06_MHz": [76.2, 55.4, 52.4], "axis_of_b_in_HSE06": "0.42 0.85 0.32"}, {"nucleus": "¹⁷O", "count": 1, "place_Å": "-0.14 0.09 -2.53", "from_the_nearest_atom_with_the_most_spin_Å": 2.53, "neighbours": "4 Hf at 2.12 to 2.26 Å", "spin_on_each_atom": {"HSE06": 0.066, "DD-PBE0": 0.067, "r²SCAN": 0.067, "PBEsol": 0.075}, "spin_in_its_sphere_in_HSE06": {"s": 0.004, "p": 0.05}, "isotropic_a_MHz": {"HSE06": -33.5, "DD-PBE0": -32.7, "r²SCAN": -36.5, "PBEsol": -27.7}, "core's_part_of_a_in_HSE06_MHz": 8.11, "axial_b_MHz": {"HSE06": -10.3, "DD-PBE0": -10.4, "r²SCAN": -10.7, "PBEsol": -11.4}, "principal_values_in_HSE06_MHz": [-54.1, -23.4, -23.0], "axis_of_b_in_HSE06": "0.06 -0.10 0.99", "quadrupole_coupling_eQVzz/h_MHz": {"HSE06": -1.11, "DD-PBE0": -1.12, "r²SCAN": -1.13, "PBEsol": -1.13}, "η_in_HSE06": 0.87}, {"nucleus": "¹⁷O", "count": 1, "place_Å": "-0.14 0.07 2.52", "from_the_nearest_atom_with_the_most_spin_Å": 2.52, "neighbours": "4 Hf at 2.14 to 2.25 Å", "spin_on_each_atom": {"HSE06": 0.063, "DD-PBE0": 0.064, "r²SCAN": 0.065, "PBEsol": 0.072}, "spin_in_its_sphere_in_HSE06": {"s": 0.004, "p": 0.046}, "isotropic_a_MHz": {"HSE06": -29.5, "DD-PBE0": -28.7, "r²SCAN": -32.8, "PBEsol": -23.8}, "core's_part_of_a_in_HSE06_MHz": 7.51, "axial_b_MHz": {"HSE06": -9.7, "DD-PBE0": -9.81, "r²SCAN": -10.1, "PBEsol": -10.6}, "principal_values_in_HSE06_MHz": [-48.9, -19.8, -19.7], "axis_of_b_in_HSE06": "-0.19 0.13 0.97", "quadrupole_coupling_eQVzz/h_MHz": {"HSE06": 1.05, "DD-PBE0": 1.05, "r²SCAN": 1.07, "PBEsol": 1.1}, "η_in_HSE06": 0.73}, {"nucleus": "¹⁷O", "count": 1, "place_Å": "-2.08 3.15 -1.97", "from_the_nearest_atom_with_the_most_spin_Å": 4.26, "neighbours": "3 Hf at 2.09 to 2.12 Å", "spin_on_each_atom": {"HSE06": 0.015, "DD-PBE0": 0.015, "r²SCAN": 0.018, "PBEsol": 0.019}, "spin_in_its_sphere_in_HSE06": {"s": 0.001, "p": 0.013}, "isotropic_a_MHz": {"HSE06": -9.9, "DD-PBE0": -9.72, "r²SCAN": -10.6, "PBEsol": -8.46}, "core's_part_of_a_in_HSE06_MHz": 2.08, "axial_b_MHz": {"HSE06": -2.67, "DD-PBE0": -2.71, "r²SCAN": -3.03, "PBEsol": -3.11}, "principal_values_in_HSE06_MHz": [-15.2, -7.26, -7.2], "axis_of_b_in_HSE06": "-0.34 0.90 -0.27", "quadrupole_coupling_eQVzz/h_MHz": {"HSE06": 1.88, "DD-PBE0": 1.84, "r²SCAN": 1.75, "PBEsol": 1.65}, "η_in_HSE06": 0.59}, {"nucleus": "¹⁷⁷Hf", "count": 1, "place_Å": "1.46 -0.90 -1.27", "from_the_nearest_atom_with_the_most_spin_Å": 2.13, "neighbours": "6 O at 2.05 to 2.26 Å and 1 C at 2.13 Å", "spin_on_each_atom": {"HSE06": 0.004, "DD-PBE0": 0.004, "r²SCAN": 0.002, "PBEsol": 0.007}, "spin_in_its_sphere_in_HSE06": {"p": 0.001}, "isotropic_a_MHz": {"HSE06": 6.74, "DD-PBE0": 7.15, "r²SCAN": 1.77, "PBEsol": 9.88}, "axial_b_MHz": {"HSE06": 2.71, "DD-PBE0": 2.74, "r²SCAN": 2.59, "PBEsol": 3.0}, "principal_values_in_HSE06_MHz": [12.2, 4.46, 3.59], "axis_of_b_in_HSE06": "0.77 -0.48 -0.43"}, {"nucleus": "¹⁷O", "count": 1, "place_Å": "2.00 -1.94 0.55", "from_the_nearest_atom_with_the_most_spin_Å": 2.84, "neighbours": "3 Hf at 2.02 to 2.16 Å", "spin_on_each_atom": {"HSE06": 0.014, "DD-PBE0": 0.015, "r²SCAN": 0.015, "PBEsol": 0.018}, "spin_in_its_sphere_in_HSE06": {"s": 0.001, "p": 0.011}, "isotropic_a_MHz": {"HSE06": -6.23, "DD-PBE0": -6.09, "r²SCAN": -6.69, "PBEsol": -5.37}, "core's_part_of_a_in_HSE06_MHz": 1.81, "axial_b_MHz": {"HSE06": -2.5, "DD-PBE0": -2.54, "r²SCAN": -2.76, "PBEsol": -2.88}, "principal_values_in_HSE06_MHz": [-11.2, -3.79, -3.67], "axis_of_b_in_HSE06": "-0.68 0.73 0.00", "quadrupole_coupling_eQVzz/h_MHz": {"HSE06": 1.79, "DD-PBE0": 1.74, "r²SCAN": 1.62, "PBEsol": 1.44}, "η_in_HSE06": 0.47}], "agreement_between_methods": {"about": "Each is against HSE06. The overlap is 1 − Σ|s − s′|/Σ(|s| + |s′|) over all atoms, and is 1 where their spins are the same. The counts and the mean are over the shells above that have a principal value of 5 MHz or more in HSE06, and the mean is of the changes' sizes, in the principal value whose axis lies nearest to that of HSE06's largest. DD-PBE0 has nearly HSE06's share of exact exchange in this host, so their agreement is little test.", "DD-PBE0": {"overlap_of_the_atoms'_spins": 0.99, "shells_with_the_same_sign_of_a": "8 of 8", "same_strongest_shell": true, "mean_change_in_the_largest_principal_value_percent": 1}, "r²SCAN": {"overlap_of_the_atoms'_spins": 0.98, "shells_with_the_same_sign_of_a": "8 of 8", "same_strongest_shell": true, "mean_change_in_the_largest_principal_value_percent": 15}, "PBEsol": {"overlap_of_the_atoms'_spins": 0.93, "shells_with_the_same_sign_of_a": "8 of 8", "same_strongest_shell": true, "mean_change_in_the_largest_principal_value_percent": 12}}, "host_crystal": {"space_group": "Pca2_1", "primitive_cell_Å": ["0.0000 5.0301 0.0000", "0.0000 0.0000 5.0588", "5.2461 0.0000 0.0000"], "supercell_matrix": [[-2, 1, -1], [1, -2, -1], [-1, -2, 1]], "nearest_image_Å": 12.4}, "run_times": ["a rough start in PBEsol or PBEsol+U, an HSE06 relaxation, and the couplings in HSE06 and then in the three other methods, in VASP (144 atoms): 4,367 s on 16 vCPUs (AMD EPYC)."]}